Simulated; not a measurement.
{"formula": "Ca2CrSbO6", "space_group": "P2_1/c", "property": "magnetocrystalline anisotropy and orbital moments", "method": {"name": "r²SCAN with spin–orbit coupling, in the projected form, by second variation, without the spins' canting", "program": "dft", "known_error": "On insulators with first-row d³ or high-spin d⁵ ions in our tests, it missed the measured anisotropy by up to 0.35 meV per magnetic atom. On eight of those in the DFT code, second variation missed by up to 0.13 meV, which was half of that crystal's measured value, and gave the wrong sign for one with a tiny anisotropy. r²SCAN has no unique form for spins that can tilt. On 60 random magnets with small cells, in the DFT code but with older PAW data and coarser k-meshes, the spin–orbit part in its multicollinear form, which we trust less, differed from the projected form's by a median of 21%, and had the other sign for 6."}, "notes": ["The anisotropy is for 0 K, and includes the dipolar energy. We haven't tested the orbital moments against measurements.", "The remaining notes are on the crystal's structure and ground state.", "In our tests on oxides, the gap in r²SCAN with a U missed measured ones by 0.5 eV on average, and was about as often too wide as too narrow.", "r²SCAN+U can choose the wrong magnetic order, or give one to a crystal that really has none."], "caution": "Some of these results are doubtful; see the notes after them.", "structure": {"cell": {"a": 5.403, "b": 5.518, "c": 9.385, "beta": 124.92}, "sites": [["Ca", "4e", 0.2375, 0.0485, 0.7493], ["Cr", "2a", 0, 0, 0], ["Sb", "2d", 0.5, 0, 0.5], ["O", "4e", 0.1593, 0.2044, 0.4542], ["O", "4e", 0.2506, 0.7074, 0.4528], ["O", "4e", 0.3403, 0.0266, 0.251]], "relaxed_in": "r²SCAN+U (U = 1 eV on Cr)", "starting_structure": "a calculated one from the Open Quantum Materials Database"}, "values": {"anisotropy_constant_MJ_per_m3": 0.0057, "anisotropy_energy_meV_per_magnetic_atom": 0.0041, "easy_axis": "[−0.91 0 1]", "hard_axis": "b", "direction_is_clear_of_the_known_error": false, "spin_magnetisation_T": 0.3, "orbital_moments_μB": {"spins along [−0.91 0 1]": {"Cr": -0.028}, "spins along [1 0 0.49]": {"Cr": -0.028}}}, "measured": ["Measured: saturation moment per atom 0.235 μB (polycrystal, 2 K, magnetization).", "Measured: saturation moment per atom 0.236 μB (powder, 5 K, magnetometry)."], "ground_state": {"method": "r²SCAN+U", "program": "dft", "energy_above_hull_meV_per_atom": 0, "magnetic_order": "ferromagnetic"}, "notes_on_the_results": {"notes": ["Spin–orbit coupling is added to the collinear state by second variation. In r²SCAN the spin moments within atomic spheres are Cr 2.42 μB. This calculation leaves out the U, so its moments and gap differ from the ground state's. Without spin–orbit coupling, and on a rough k-mesh, the gap is about 2.0 eV.", "The easiest direction comes out as [−0.91 0 1]. Spins along [1 0 0.49] cost 0.0041 meV per magnetic atom more, and along b, the hardest, 0.0052. The barrier between the first two is K = 0.0057 MJ/m³, to within about 0.0001 from the k-points and their smearing. K is less than semilocal functionals usually miss by in an insulator, so which direction is easier isn't settled.", "In meV per magnetic atom, the energy along [1 0 0.49] less that along [−0.91 0 1] is made of +0.0040 from spin–orbit coupling in second variation and +0.0001 from the dipolar fields between the atoms (without a sample's shape). Half the change in each element's spin–orbit energy is Ca +0.0000, Cr +0.0024, Sb +0.0013, O +0.0003. That splits what two elements cause together equally between them, and would add up to the first part if second order were exact.", "Orbital moments are means over a site's atoms, projected on orthogonalised (Löwdin) atomic orbitals, in second variation, and positive where parallel to the atom's spin.", "The anisotropy field 2|K|/M would be 0.047 T and the hardness 0.28, but no field, magnetic hardness or energy product is given as a value, since K's sign isn't settled.", "The dipolar part is summed over the spin density of the run without spin–orbit coupling. It leaves out each atom's field on itself, taking an atom to be all the points that lie nearest to it. With touching spheres as the atoms, it would be +0.0002 meV per magnetic atom, in place of +0.0001.", "In its projected form, r²SCAN sees the spin density only along the direction that is being tested, so a tilt of the spins away from that direction has no exchange field. Symmetry lets the spins cant when they lie along some of these directions. The projected form leaves out the energy of that canting, which can exceed the whole anisotropy, and reverse its sign. Second variation in the multicollinear form, which includes canting but can also give an ion a false anisotropy, above all one of spin ½, would make the whole energy along [1 0 0.49] less that along [−0.91 0 1] +0.0030 meV per magnetic atom, in place of +0.0041.", "The finest k-mesh has 432 points, with a smearing of 0.05 eV. The directions are compared by their free energies at that smearing. The PAW data and the cutoff, of 594 eV, are the defaults of the DFT code."]}, "run_times": {"this_property": ["r²SCAN single point (20 atoms, 54 k-points, spin-polarised): 76 s on 4 vCPUs (Intel Xeon).", "NumPy and SciPy, dipolar sum over the spin density: 38 s on 4 vCPUs (Intel Xeon).", "r²SCAN single point with force-theorem magnetic anisotropy, continued from the converged state, 2 runs (20 atoms, 54 k-points, 432-point k-mesh for the non-self-consistent bands, spin-polarised): 13 to 16 min each on 4 vCPUs (Intel Xeon).", "Together these used 2.1 vCPU-hours."]}}